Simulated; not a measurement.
{"formula": "Nd3Ga3Ge2O10S3", "space_group": "P-62c", "property": "relaxed structure and ground state", "method": {"name": "BLYP", "program": "our DFT code", "in_general": "The crystal is relaxed with density functional theory in our DFT code, a plane-wave PAW code, using BLYP, a GGA functional, with spin. DFT starts from a learned potential's guess (PET-MAD or PET-OMat) where that lies near the starting structure, and from the starting structure too where the guess goes far. A few collinear magnetic orders are tried wherever a moment survives, and the relaxation keeps the starting symmetry unless such an order lowers it. All this is at 0 K, for perfectly ordered crystals, without zero-point energy, spin–orbit coupling, a Hubbard U or long-range dispersion forces.", "caveats": ["Holding 4f in the core can leave false steps in formation energy against La and Lu, which keep it in the valence. We haven't measured them in BLYP. A frozen 4f shell overstates the lanthanides' contraction. In our r²SCAN tests against measured cells, insulators' volumes were typically 2% too large with Pr or Nd and 1 to 2% too small with Dy to Tm, against 0.5% too large with Y, La or Lu.", "The starting structure is from Yan et al., Dalton Transactions, 2025, doi:10.1039/d5dt01100k, with one misprinted coordinate corrected.", "Our PAW files hold the 4f electrons of Nd in the core, as those of a trivalent ion, so its 4f moments and levels are left out unless a method treats that shell by name."]}, "notes": ["Nd is calculated as trivalent, with its 4f electrons held in the core, so their moment and levels are left out. Its PAW file is pslibrary's, regenerated by Quantum ESPRESSO 7.5's atomic code with an added f projector that was set by agreement with VASP.", "Holding 4f in the core can leave false steps in formation energy against La and Lu, which keep it in the valence. We haven't measured them in BLYP. A frozen 4f shell overstates the lanthanides' contraction. In our r²SCAN tests against measured cells, insulators' volumes were typically 2% too large with Pr or Nd and 1 to 2% too small with Dy to Tm, against 0.5% too large with Y, La or Lu."], "values": {"volume_Å3_per_atom": 16.46, "density_g_per_cm3": 5.01, "formation_energy_eV_per_atom": -2.152, "band_gap_eV": 2.88, "magnetic_order_without_4f_moments": "none"}, "structure": {"cell": {"a": 10.314, "c": 7.503}, "sites": [["Nd", "6h", 0.0279, 0.3885, 0.25], ["Ga", "6g", 0.812, 0, 0], ["Ge", "4f", "1/3", "2/3", 0.0075], ["O", "2c", "1/3", "2/3", 0.25], ["O", "6g", 0.1791, 0, 0], ["O", "12i", 0.158, 0.5066, 0.5356], ["S", "6h", 0.0255, 0.6981, 0.25]], "relaxed_in": "BLYP", "starting_structure": "a measured one, from a paper's table", "before_relaxation": {"space_group": "P-62c", "cell": {"a": 10.068, "c": 7.38}, "sites": [["Nd", "6h", 0.0252, 0.3821, 0.25], ["Ga", "6g", 0.8088, 0, 0], ["Ge", "4f", "1/3", "2/3", 0.0101], ["O", "2c", "1/3", "2/3", 0.25], ["O", "6g", 0.1778, 0, 0], ["O", "12i", 0.1594, 0.5029, 0.5357], ["S", "6h", 0.0183, 0.6896, 0.25]]}}, "notes_on_the_results": {"notes": ["Relaxed Nd₃Ga₃Ge₂O₁₀S₃: space group P-62c, 42 atoms in the primitive cell, 16.46 Å³ per atom, 5.01 g/cm³", "Neighbours: Nd has 7 O at 2.38 to 3.02 Å and 2 S at 3.19 and 3.21 Å. Ga has 2 O at 1.89 Å (115° apart) and 2 S at 2.30 Å [GaO₂S₂ tetrahedron, angles 103 to 115°]. Ge has 4 O (3 at 1.77 and 1 at 1.82 Å) [GeO₄, with angles of 101 and 117°]. O1 has 2 Ge at 1.82 Å (180° apart) and 3 Nd at 3.02 Å. O2 has 2 Ga at 1.89 Å (125° apart) and 2 Nd at 2.77 Å. O3 has 1 Ge at 1.77 Å and 2 Nd at 2.38 and 2.50 Å. S has 2 Ga at 2.30 Å (110° apart) and 2 Nd at 3.19 and 3.21 Å. The shortest Ga–Ga distance is 3.36 Å, Nd–Ge 3.53 Å, Ge–Ge 3.64 Å, Nd–Ga 3.73 Å and Nd–Nd 3.78 Å.", "Formation energy: −2.152 eV per atom, from double hcp Nd (space group P6_3/mmc), α-Ga (space group Cmce), Ge (space group Fd-3m), O₂ molecules and orthorhombic S₈ (space group Fddd).", "Magnetism: no moments survive from a start with parallel spins. Nd's 4f moment is left out, since its 4f electrons are held in the core.", "Band gap (BLYP): 2.88 eV. Whether it is direct is left open, since the calculated cell is nearly 2 copies of a smaller one, whose bands it folds together."]}, "run_times": {"this_calculation": ["The learned potential PET-OMat, first guess at the structure, which DFT may not use (42 atoms): 10 s on 4 vCPUs (Intel Xeon).", "Our DFT code, BLYP single point, 2 runs (42 atoms): 58 s (80 k-points) and 3.7 min (36 k-points, spin-polarised) on 4 vCPUs (AMD EPYC).", "Our DFT code, BLYP relaxation (42 atoms, 36 k-points, 8 steps): 1.7 min on 16 vCPUs (AMD EPYC).", "Our DFT code, BLYP single point with band energies, 2 runs (42 atoms, 3×3×3 k-mesh): 22 s (bands at 12 k-points) and 49 s (bands at 24 k-points) on 16 vCPUs (AMD EPYC).", "Together these used 66 vCPU-minutes."]}}